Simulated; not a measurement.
{"formula": "CrSb2F", "space_group": "I4/mmm", "property": "magnetic moments under pressure", "method": {"name": "r²SCAN, from cells of slightly less and more volume with the shape and atoms relaxed, at 0 K", "program": "dft", "known_error": "In our tests of r²SCAN on three strongly magnetic metals, the net moment's fall with pressure was within 12% of the measured one in two of them, but three times too small in YFe₂, and in 29 crystals whose d ln m/d ln V was 1 or more, another meta-GGA found no magnetic order in half, and typically differed by a factor of two in the rest."}, "notes": ["The values leave out spin–orbit coupling.", "The remaining notes are on the crystal's structure and ground state.", "r²SCAN can give a metal moments that are too large, or that the real one lacks, and can choose the wrong order."], "caution": "The crystal's structure or ground state is in some doubt; see the notes after the results.", "values": {"log_moment_slope_with_log_volume": 0.63, "hydrostatic_bulk_modulus_GPa": 79.4}, "structure": {"cell": {"a": 4.499, "c": 7.215}, "sites": [["Cr", "2a", 0, 0, 0], ["Sb", "4d", 0, 0.5, 0.25], ["F", "2b", 0, 0, 0.5]], "relaxed_in": "r²SCAN", "starting_structure": "a calculated one from the Alexandria database"}, "ground_state": {"method": "r²SCAN", "program": "dft", "energy_above_hull_meV_per_atom": 594, "magnetic_order": "antiferromagnetic"}, "notes_on_the_results": {"notes": ["With 2% less and more volume (steps of 0.02 in ln V), and the shape and atoms relaxed, in the same magnetic order, the pressure changes by +1.67 and −1.50 GPa, which is a bulk modulus of 79.4 GPa. Each 1% of volume changes a by 0.28% and c by 0.44%.", "The integral of the spin density's size, which is 1.07 μB per atom, changes by −1.27% when squeezed and by +1.26% when stretched, so d ln m/d ln V is 0.63.", "The remaining notes are on the crystal's structure and ground state.", "The crystal's relaxation began in space group Fm-3m with 4 atoms in the primitive cell, and didn't keep that symmetry.", "Against the structure on which the magnetic orders were first compared, the lowest one's relaxation strains the crystal by up to 8.3%."]}, "run_times": {"this_property": ["r²SCAN relaxation in a fixed cell, 7 runs (8 atoms, 640 k-points, spin-polarised, 1 step): 6 to 11 s each on 16 vCPUs (AMD EPYC), summing to 68 s."]}}